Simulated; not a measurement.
{"material": "amorphous Hf₈₅Zr₁₅ oxide", "nominal_atomic_percent": {"Hf": 28.33, "O": 66.67, "Zr": 5.0}, "how_its_cells_were_made": "The learned potential PET-MAD-S 1.6 cooled 6 melts of about 99 atoms (starting temperature 4200 to 4400 K) at 93 to 97 K/ps, with its pressure corrected to DFT's, to 45% of their starting temperature, and then to 300 K in a few ps. VASP, in r²SCAN+rVV10 without spin, then relaxed each glass's atoms and volume at 0 K. Springs kept the hot anions from pairing. So fast a quench leaves more disorder than a real glass has, and the composition may really crystallise or unmix.", "cell": "Number 6 of 6. One cell's values scatter about the glass's.", "atoms_in_the_cell": {"Hf": 28, "O": 66, "Zr": 5}, "structure": {"method": "A learned potential's quench, last relaxed in r²SCAN+rVV10 by our DFT code.", "cubic_cell_side_angstrom": 10.529, "positions_angstrom": {"Hf": [[10.02, 0.16, 5.23], [4.72, 1.69, 3.38], [1.26, 2.41, 3.59], [3.47, 5.66, 3.63], [7.92, 9.62, 8.63], [2.8, 0.09, 5.7], [8.03, 9.39, 2.37], [1.48, 8.12, 10.15], [4.76, 8.8, 3.6], [0.95, 0.51, 8.37], [6.39, 4.2, 5.31], [4.55, 8.84, 8.89], [4.9, 7.05, 0.99], [2.87, 0.3, 0.75], [0.49, 5.43, 5.33], [3.02, 3.41, 6.4], [6.68, 0.02, 5.65], [10.39, 8.06, 7.29], [8.07, 5.74, 2.93], [8.49, 2.25, 8.1], [0.87, 4.86, 8.96], [5.83, 0.96, 0.22], [3.1, 7.42, 6.26], [9.88, 1.79, 0.48], [8.6, 5.43, 7.78], [8.1, 6.9, 10.51], [5.3, 5.35, 8.39], [7.35, 7.58, 5.99]], "O": [[6.98, 6.08, 4.55], [4.22, 5.28, 1.8], [6.76, 8.78, 4.44], [9.21, 6.6, 6.11], [6.81, 2.41, 9.54], [1.19, 1.29, 10.26], [9.81, 2.0, 4.27], [6.59, 0.51, 2.21], [6.67, 5.9, 6.94], [4.19, 6.89, 7.85], [3.26, 1.97, 4.79], [10.06, 9.0, 3.81], [1.51, 9.46, 1.35], [8.17, 0.17, 4.28], [9.7, 6.06, 9.44], [9.01, 5.08, 1.16], [6.12, 10.25, 9.16], [1.09, 7.29, 5.94], [3.54, 7.57, 2.51], [1.45, 6.4, 3.57], [1.68, 4.54, 0.27], [7.43, 3.87, 3.45], [8.04, 8.96, 0.12], [4.03, 1.79, 10.37], [2.7, 5.39, 5.69], [6.02, 8.32, 2.09], [4.66, 4.09, 4.27], [1.29, 0.46, 4.29], [4.53, 7.09, 4.87], [6.38, 1.99, 4.71], [0.75, 7.07, 1.2], [0.0, 9.18, 8.99], [9.28, 0.41, 1.85], [8.85, 9.26, 6.45], [2.5, 4.08, 8.17], [8.06, 2.52, 1.18], [3.39, 7.54, 10.24], [2.78, 1.97, 2.09], [9.84, 5.16, 3.71], [7.93, 3.69, 6.77], [4.79, 10.49, 4.97], [8.62, 7.49, 2.07], [2.42, 1.44, 7.22], [3.96, 10.48, 2.63], [1.35, 6.9, 8.49], [3.6, 9.25, 7.07], [6.68, 5.88, 1.28], [4.56, 9.8, 0.3], [7.42, 0.8, 7.27], [4.86, 4.44, 10.09], [1.22, 3.5, 5.28], [2.19, 4.2, 2.84], [5.95, 7.34, 9.73], [7.26, 5.11, 9.33], [4.98, 3.93, 6.92], [5.41, 2.77, 1.69], [6.3, 8.94, 7.07], [9.03, 0.7, 9.43], [10.07, 1.33, 7.06], [0.12, 2.96, 1.97], [10.45, 4.76, 7.18], [9.84, 3.28, 9.34], [2.7, 8.83, 4.58], [8.3, 7.59, 8.26], [2.51, 9.81, 9.34], [0.95, 9.76, 6.61]], "Zr": [[3.44, 3.6, 0.88], [1.26, 8.41, 3.07], [6.83, 3.92, 0.48], [8.11, 1.96, 3.16], [0.49, 5.16, 1.91]]}}, "density": {"method": "The volume that VASP's r²SCAN+rVV10 gave after the learned potential's quench.", "known_error": "It was 4% from the measured density (root mean square) in 45 oxide glasses and dense films.", "g_per_cm3": 9.26}, "thermal_conductivity": {"method": "Calculated by the harmonic theory of Allen and Feldman, in r²SCAN+rVV10 without spin, by our plane-wave PAW DFT code. That relaxed the cell's atoms again at its volume, to 0.003 eV/Å, and found its force constants by perturbation theory, at 500 eV and Γ. They were interpolated to 4×4×4 wavevectors, with the long-ranged forces of the Born charges. A mode's diffusivity sums its couplings to the others by the heat flux, and we gave that sum's delta function a Gaussian's standard deviation of 1.2 meV, which is four spacings of the lower half of the modes. The modes have Bose–Einstein statistics, and the structure is frozen at every temperature. Anharmonicity, the long free paths of sound waves, any electrons' heat and a film's interfaces are left out.", "known_error": "It usually reads low, and it failed its check on films. For about 55 bulk oxide glasses at room temperature, it gave a median 0.8 of the measured value, and 0.65 to 1.1 for eight in ten. About a quarter of those were measured as diffusivities, which we multiplied by our own heat capacities. For 19 oxide and nitride films the median was 0.8 too, but that range was 0.5 to 1.6, and it predicted the changes between one laboratory's films no better than assuming none. In–Zn and In–Ga–Zn oxides read 0.45 to 0.75, and no oxide of Hf or Zr could be checked. Other temperatures are nearly unchecked, and the cold values can be much lower still, as Si₃N₄'s was at 100 K.", "at_300_k_w_per_m_k": 0.917, "along_x_y_and_z_at_300_k_w_per_m_k": [0.894, 0.947, 0.911], "by_temperature_w_per_m_k": {"100 K": 0.43, "150 K": 0.609, "200 K": 0.747, "250 K": 0.847, "300 K": 0.917, "400 K": 1.0, "500 K": 1.05, "600 K": 1.08}}, "dielectric_response": {"method": "Perturbation theory in r²SCAN+rVV10 by our DFT code, on a shifted 2×2×2 mesh, with the ions' part from the harmonic modes at Γ. One soft mode can dominate that part in a cell.", "known_error": "These weren't themselves checked against measurements. In 356 oxide cells both constants were a median 2% above those of a method in VASP, whose static constant erred by about 25% against measured oxides. That one was 1.6 to 1.8 times too high for five of nine films with much La or Zr, and only 0.4 to 0.6 of the four highest measured constants, those of Nb₂O₅, SrTa₂O₆, LaLuO₃ and a bismuth borate.", "electronic_dielectric_constant": 4.62, "static_dielectric_constant": 27.9, "mean_born_charges_e": {"Hf": 5.06, "O": -2.55, "Zr": 5.24}}, "run_times": ["r²SCAN+rVV10 relaxation, perturbation theory with a field and Allen–Feldman sums in our DFT code (99 atoms): 737 s on 16 vCPUs (AMD EPYC)."]}